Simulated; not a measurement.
{"formula": "La2NiMnO6", "space_group": "R-3", "property": "lattice thermal conductivity", "of": {"temperature_K": 600}, "method": {"name": "the phonons' Boltzmann equation with three-phonon, four-phonon and isotope scattering but none by spins, and wave-like tunnelling between branches, on forces from r²SCAN+U", "program": "The DFT code, phono3py 4.13 and FourPhonon 1.3, with our own scripts for the force constants", "known_error": "In our test of r²SCAN near 300 K on 7 crystals with such strongly damped phonons, it was typically a factor of 1.4 from the measured value, and mostly too low. None of those was a metal or a magnet, or held hydrogen."}, "notes": ["The crystal is taken as perfectly ordered, and any mixing of its elements on one kind of site, as in a solid solution, would usually lower the conductivity, and greatly if their masses differ widely.", "The conductivity is a mean over directions, for the perfect lattice as it is at 0 K, whether or not that survives to this temperature.", "The force constants were fitted to the forces in 142 randomly displaced supercells, with Born charges found by perturbation theory with PBEsol+U, on the crystal as relaxed in that, with a U of 3.9 eV on Mn and 6.2 eV on Ni.", "The forces are those of the ferromagnetic state that was calculated, at 0 K. Heat that the spins carry is left out, and so is their scattering of phonons. That scattering would lower the lattice's part, above all where the spins are disordered. In our test at 300 K, MnF₂, MnO and MnTe, and NiO and Fe₂O₃ with a U, came out at 0.7 to 1.4 times their measured conductivities, but Cr₂O₃ at 3.4 times.", "The strongest bonds set the cubic forces' share, which says little of a loosely held atom.", "The carriers' medians are weighted by the heat that each mode carries, and that of the free path needn't be the product of the other two. These medians follow whichever modes still carry the heat, so more scattering can raise them.", "Branches are counted from the lowest at each wavevector.", "The phonons' mesh has 1,215 wavevectors, and a listed mode's share of the heat is that of all its equivalent wavevectors together. The modes nearest Γ also stand for the longer waves that the mesh misses, so their shares, and those of the lowest frequencies, depend on the mesh. The four-phonon rates are sampled at random, so the lifetime and share of a mode that is scattered mostly that way can be far off.", "Tunnelling between branches is in the conductivity, and is left out of the shares of the heat and of the medians.", "The grains' walls are taken to scatter every phonon. The values by axis within one grain have the bulk crystal's tunnelling.", "The heat capacity and the diffusivity too are the vibrations' alone.", "Wavevectors q are in the reciprocal axes of the conventional cell.", "The remaining notes are on the crystal's structure and ground state.", "In our tests on oxides, the gap in r²SCAN with a U missed measured ones by 0.5 eV on average, and was about as often too wide as too narrow.", "r²SCAN+U can choose the wrong magnetic order, or give one to a crystal that really has none."], "caution": "Some of these results are doubtful; see the notes after them.", "values": {"conductivity_W_per_m_K": 1.5, "conductivity_by_axis_W_per_m_K": {"a": 1.4, "b": 1.4, "c": 1.6}, "isotopically_pure_conductivity_W_per_m_K": 1.5, "conductivity_in_100_nm_grains_W_per_m_K": 1.4, "conductivity_by_axis_within_one_100_nm_grain_W_per_m_K": {"a": 1.4, "b": 1.4, "c": 1.5}, "frequency_below_which_heat_is_carried_in_100_nm_grains_cm-1": {"50%": 119, "90%": 430}, "percent_of_heat_by_the_lowest_three_branches_in_100_nm_grains": 44, "lattice_thermal_diffusivity_mm2_per_s": 0.44, "isochoric_heat_capacity_MJ_per_m3_K": 3.34, "heat_carriers": {"median_free_path_nm": 1.0, "median_speed_km_per_s": 2.2, "median_lifetime_ps": 0.53, "percent_of_heat_capacity_that_carries_half_the_heat": 5.4}, "frequency_below_which_heat_is_carried_cm-1": {"50%": 112, "90%": 427}, "percent_of_heat_by_frequency_cm-1": {"0 to 50": 14, "50 to 100": 32, "100 to 150": 9, "150 to 200": 9, "200 to 250": 11, "250 to 300": 6, "300 to 350": 3, "350 to 400": 3, "400 to 450": 3, "450 to 500": 5, "over 500": 4}, "percent_of_heat_by_branch": {"1": 16, "2": 21, "3": 8, "4": 4, "5": 3, "6": 3, "7 to 30": 45}, "modes_that_carry_the_most_heat": [{"branch": 3, "at": "q = (0, 0, 1/5)", "equivalent_wavevectors": 2, "frequency_cm-1": 33, "speed_km_per_s": 6.4, "lifetime_ps": 4.1, "percent_of_heat": 1.4}, {"branch": 1, "at": "q = (1/9, 0, 0)", "equivalent_wavevectors": 6, "frequency_cm-1": 25, "speed_km_per_s": 3.4, "lifetime_ps": 2.5, "percent_of_heat": 1.2}, {"branch": 1, "at": "q = (0, 1/9, 1/5)", "equivalent_wavevectors": 6, "frequency_cm-1": 31, "speed_km_per_s": 3.4, "lifetime_ps": 2.6, "percent_of_heat": 1.0}, {"branch": 2, "at": "q = (1/9, 0, 0)", "equivalent_wavevectors": 6, "frequency_cm-1": 28, "speed_km_per_s": 3.5, "lifetime_ps": 1.8, "percent_of_heat": 1.0}, {"branch": 1, "at": "q = (1/9, 0, 1/5)", "equivalent_wavevectors": 6, "frequency_cm-1": 31, "speed_km_per_s": 3.4, "lifetime_ps": 2.2, "percent_of_heat": 0.9}, {"branch": 2, "at": "q = (0, 1/9, 1/5)", "equivalent_wavevectors": 6, "frequency_cm-1": 32, "speed_km_per_s": 3.2, "lifetime_ps": 2.2, "percent_of_heat": 0.8}, {"branch": 3, "at": "q = (1/9, 0, 0)", "equivalent_wavevectors": 6, "frequency_cm-1": 47, "speed_km_per_s": 5.3, "lifetime_ps": 0.66, "percent_of_heat": 0.8}, {"branch": 2, "at": "q = (0, 1/9, 2/5)", "equivalent_wavevectors": 6, "frequency_cm-1": 44, "speed_km_per_s": 3.2, "lifetime_ps": 2.9, "percent_of_heat": 0.8}], "heat_capacity_weighted_anharmonic_linewidth_percent_of_frequency": 7.4, "cubic_forces_at_classical_thermal_displacements_percent_of_harmonic": 20, "four_phonon_percent_of_heat_carrying_phonons_scattering": 31, "tunnelling_percent_of_conductivity": 41}, "structure": {"cell": {"a": 5.521, "c": 13.227}, "sites": [["La", "6c", 0, 0, 0.2501], ["Ni", "3a", 0, 0, 0], ["Mn", "3b", 0, 0, 0.5], ["O", "18f", 0.0127, 0.4463, 0.2483]], "relaxed_in": "r²SCAN+U (U = 2.4 eV on Ni and 1.7 eV on Mn)", "starting_structure": "a calculated one from the Open Quantum Materials Database"}, "ground_state": {"method": "r²SCAN+U", "program": "dft", "energy_above_hull_meV_per_atom": 0, "magnetic_order": "ferromagnetic"}, "notes_on_the_results": {"notes": ["The conductivity would be 36% higher without four-phonon scattering, and 1% lower in the relaxation-time approximation.", "Our own correction for the longest sound waves, which phono3py's mesh samples poorly, gives 3% of the conductivity.", "Tunnelling isn't calculated again for the mean values without four-phonon scattering, with one isotope of each element and in grains, but is held at 0.59 W/(m K).", "By the fitted force constants, the lowest optical mode at Γ is 53 cm⁻¹, with 83% of its kinetic energy on O and 17% on La; and the lowest mode of the waves that double the cell, at q = (0, 1/2, 1), is 66 cm⁻¹, with 73% of its kinetic energy on La and 27% on O.", "At 600 K its phonons are strongly damped. Heat then also shifts their frequencies, which is left out, and can change the value by a third or more.", "A separate calculation of its harmonic spectrum, by frozen waves, found no imaginary mode at its own wavevectors."]}, "run_times": {"this_property": ["Drawing of randomly displaced supercells: 2 s on 4 vCPUs (AMD EPYC).", "r²SCAN+U single point, 146 runs (spin-polarised): from 13 s (30 atoms, 18 k-points) to 45 s (50 atoms, 25 k-points) on 16 vCPUs (AMD EPYC), summing to 56 min.", "PBEsol+U single point, 2 runs (10 atoms, spin-polarised): 10 s (80 k-points) and 14 s (7×7×7 k-mesh) on 4 vCPUs (AMD EPYC).", "PBEsol+U relaxation (10 atoms, 80 k-points, spin-polarised, 5 steps): 14 s on 4 vCPUs (AMD EPYC).", "PBEsol+U single point with band energies (10 atoms, 7×7×7 k-mesh, bands at 92 k-points, spin-polarised): 11 s on 16 vCPUs (AMD EPYC).", "PBEsol+U single point with band energies (10 atoms, 7×7×7 k-mesh, bands at 14 k-points, spin-polarised): 15 s on 4 vCPUs (AMD EPYC).", "PBEsol+U DFPT permittivity and Born charges with their ground state (10 atoms, 5×5×5 k-mesh, 6×6×6 k-mesh for the field's response in a reduced basis, 10×10×10 k-mesh for the sum of the electric susceptibility, spin-polarised): 1.9 min on 16 vCPUs (AMD EPYC).", "phono3py and FourPhonon, phonon Boltzmann transport with three-phonon scattering and randomly sampled four-phonon processes, after a fit of force constants to given forces (10 atoms, 1,215 three-phonon q-points): 5.0 min on 16 vCPUs (AMD EPYC).", "Together these used 17 vCPU-hours."]}}